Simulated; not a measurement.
{"formula": "RbKHI3", "space_group": "Cmcm", "property": "orbital make-up of the electronic states", "method": {"name": "r²SCAN+rVV10, with Löwdin's projections of the states", "program": "our DFT code", "known_error": "In our tests on 61 crystals, our DFT code and VASP agreed within 0.05 eV on a centre and 1 point on a share nine times in ten, but another choice of orbitals often changes a share by 10 to 60% of itself, and typically moves a centre by 0.1 eV, or by 0.3 for an early metal's d and 0.7 for a metal's p."}, "notes": ["Our DFT code projects the states on free atoms' orbitals, made orthogonal by Löwdin's method, and our own script averages over energy, so counts and shares are approximate.", "A shell's centre is the mean energy of the middle 80% of its filled states, over all its element's atoms, and its marks are the means around their 10% and 90% points. Its count includes its share of the bonds, so a formally empty shell has one too.", "Energies are from the valence-band top, and states are counted down to −12 eV, or −17 for Rb 4p, K 3p and I 5p. A shell may have gaps between its marks, so its centre is a mean and needn't be a level. Weight in a distant band can pull a mark far out, and the centre too.", "The shares of the highest filled and the lowest empty state are means over any states that are degenerate with them. Those within 0.3 eV can differ, since a flatter band nearby can outweigh that state.", "The rest of the states lies in shells that aren't named, such as most elements' outer s, or in no orbital, as between the atoms. At the lowest empty state it is so large that the named shells are a poor description. Most metals' empty p shells aren't projected on, so their neighbours' counts and shares take in part of that weight.", "These states are calculated without spin–orbit coupling, which would split I 5p and Rb 4p.", "The remaining notes are on the crystal's structure and ground state.", "The gap of a halide in r²SCAN+rVV10 is typically 25 to 35% too narrow, by our tests.", "With spin–orbit coupling a gap in r²SCAN+rVV10 is usually too narrow, so it needn't be nearer the real one than the gap without."], "structure": {"cell": {"a": 5.093, "b": 16.96, "c": 11.433}, "sites": [["Rb", "4c", 0, 0.2586, 0.25], ["K", "4a", 0, 0, 0], ["H", "4c", 0, 0.6336, 0.25], ["I", "4c", 0, 0.9009, 0.25], ["I", "8f", 0, 0.3618, 0.5821]], "relaxed_in": "r²SCAN+rVV10", "starting_structure": "a calculated one from the Alexandria database"}, "values": {"filled_shells": {"Rb 4p": {"electrons_per_atom": 6.0, "centre_eV": -9.88, "lower_mark_eV": -10.1, "upper_mark_eV": -9.7}, "K 3p": {"electrons_per_atom": 6.0, "centre_eV": -12.57, "lower_mark_eV": -12.6, "upper_mark_eV": -12.4}, "H 1s": {"electrons_per_atom": 0.7, "centre_eV": -4.74, "lower_mark_eV": -4.8, "upper_mark_eV": -4.7}, "I 5p": {"electrons_per_atom": 5.5, "centre_eV": -0.95, "lower_mark_eV": -2.6, "upper_mark_eV": -0.2}}, "shares_within_0.3_eV_of_the_valence_band_top_percent": {"I 5p": 98, "the rest": 2}, "shares_within_0.3_eV_of_the_conduction_band_bottom_percent": {"H 1s": 35, "I 5p": 26, "the rest": 39}, "shares_of_the_highest_filled_state_percent": {"I 5p": 99, "the rest": 1}, "shares_of_the_lowest_empty_state_percent": {"H 1s": 34, "I 5p": 22, "the rest": 44}}, "ground_state": {"method": "r²SCAN+rVV10", "program": "our DFT code", "energy_above_hull_meV_per_atom": 60, "magnetic_order": "none"}, "notes_on_the_results": {"notes": ["The highest energy at which Rb 4p holds most of the states is −9.71 eV, and the next band begins 4.90 eV above that. The highest energy at which K 3p holds most of the states is −12.46 eV, and the next band begins 0.20 eV above that."]}, "run_times": {"this_property": ["Our DFT code, r²SCAN+rVV10 single point with density of states (12 atoms, 75 k-points, 720-point k-mesh for the density of states): 43 s on 16 vCPUs (Intel Xeon)."]}}